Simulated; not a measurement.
{"formula": "Sr3Pt8Sn", "space_group": "R3m", "property": "optical response and colour of a metal", "method": {"name": "r²SCAN", "program": "dft", "known_error": "In our tests on 21 metals, its reflectance near 633 nm missed the measured one by 4 percentage points in the median, but by 19 to 28 in copper, TiN and AuAl₂, and in an earlier test by 38 in VN."}, "notes": ["The spectrum is that of independent particles, without local fields or spin–orbit coupling. The free electrons' damping isn't calculated, but taken as 0.1 eV. The transitions between bands are smeared by 0.1 eV, and their lifetimes, which would smooth peaks and dips, are left out.", "A reflectance is a flat surface's at normal incidence, and the colour is that of its mirror reflection in daylight. They and ε are means over polarisations. The film is free-standing and has that mean ε, and the sunlight is AM1.5G. The sphere is far smaller than the wavelength, and a value for a range is a mean over photon energy. The dip is the lowest clear local minimum from 390 to 750 nm, and its place is only rough.", "The lowest plasmon is taken as the first energy at which ε₁ rises through zero with an ε₂ under 2, or under 5 if that zero is sharp. The strongest peak of energy loss can lie far higher. Over 8 eV ε₁ often grazes zero, so the plasmon can be many eV wide, and another zero could have counted. Its energy hasn't been tested against measurement."], "structure": {"cell": {"a": 5.516, "c": 26.704}, "sites": [["Sr", "3a", 0, 0, 0], ["Sr", "3a", 0, 0, 0.1276], ["Sr", "3a", 0, 0, 0.5088], ["Pt", "3a", 0, 0, 0.3134], ["Pt", "3a", 0, 0, 0.8144], ["Pt", "9b", 0.1661, 0.8339, 0.8986], ["Pt", "9b", 0.1669, 0.8331, 0.3968], ["Sn", "3a", 0, 0, 0.6386]], "relaxed_in": "r²SCAN", "starting_structure": "a calculated one from the Alexandria database"}, "values": {"unscreened_plasma_energy_of_free_electrons_eV": 3.51, "least_unscreened_plasma_energy_over_polarisations_eV": 3.26, "polarisation_of_plasmon_and_onset": "across c", "lowest_plasmon_eV": 22.09, "interband_onset_eV": null, "reflectance_percent": {"450 nm": 54, "550 nm": 57, "633 nm": 55, "650 nm": 54}, "permittivity_at_633_nm": {"ε1": 3.0, "ε2": 25}, "dip_in_reflectance": {"wavelength_nm": 740, "reflectance_percent": 52}, "interband_ε2": {"0.5 eV": 57, "0.75 eV": 42, "1 eV": 36, "1.25 eV": 24, "1.5 eV": 21, "2 eV": 25, "3 eV": 13, "5 eV": 6.6}, "colour_CIELAB": {"L*": 80, "a*": -1, "b*": 3, "C*": 3}, "sunlight_absorbed_by_an_opaque_piece_percent": 42, "daylight_through_a_10_nm_film_percent": 21, "width_of_hyperbolic_range_eV": 0.0, "absorption_of_a_small_sphere_in_water_um2_per_um3": {"400 to 700 nm": 15, "700 to 1350 nm": 5.6}, "mean_interband_ε2_from_800_to_2500_nm": 34}, "ground_state": {"method": "r²SCAN", "program": "dft", "energy_above_hull_meV_per_atom": 55, "magnetic_order": "none"}, "notes_on_the_results": {"notes": ["The free electrons' plasma energy is 3.51 eV (3.6 across c and 3.3 along c). The plasmon is given for light polarised across c, where the crystal conducts best. That polarisation's ε₁ first rises through zero at 1.42 eV, but with an ε₂ of 21 that is too damped to count as a plasmon. The lowest zero that is sharp, or has little loss, is the plasmon at 22.09 eV.", "For light polarised across c, the ε₂ of the transitions between bands is already over 1 at 0.3 eV, the lowest energy that is looked at, so no onset is given. A clear window, in which it stays under 1 just above the plasmon, is looked for only where the plasmon lies under 5 eV.", "The absorption of a small sphere of it in water has no strong, clear peak between 0.5 and 5 eV, but rises to 71 μm² per μm³ by 5 eV. The sphere's plasmon needs ε₁ near −3.5 and a small ε₂.", "From 0.69 eV to 0.91 eV, ε₁ is negative for one polarisation and positive for another, and that is the widest of several such stretches. But to count as hyperbolic it has to be larger in size than ε₂ in both, and no such range is 0.05 eV wide. Within that stretch it comes nearest at 0.76 eV, where ε is −12 + 45i across c and 2.3 + 46i along c."]}, "run_times": {"this_property": ["r²SCAN single point with independent-particle optics (12 atoms, 256 k-points, 219 bands, k·p interpolation between the k-points): 2.6 min on 4 vCPUs (AMD EPYC)."]}}